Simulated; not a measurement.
{"title": "A matched pair for the selective deposition of HfO₂: HfCp(OMe)₃, with no inhibitor, on H-terminated Si and on SiO₂", "precursor": "HfCp(OMe)₃ [(cyclopentadienyl)trimethoxohafnium]", "series": ["Selective deposition: HfCp(OMe)₃ [(cyclopentadienyl)trimethoxohafnium], with no inhibitor, on two surfaces. The first is each member in turn, and the second is amorphous SiO₂ with 4.1 OH per nm²", "Selective deposition: each precursor, with no inhibitor, on two surfaces. The first is Si(100)-(2×1), with one H on each dimer atom, and the second is amorphous SiO₂ with 4.1 OH per nm²"], "method": "Plane-wave PAW DFT, on periodic slabs. Learned potentials quenched any glass and proposed the poses and paths, and r²SCAN+rVV10 refined the lowest, so it gives the structures, bond lengths and charges. The other functionals' energies are single points on those structures, with hybrids only where the slab has a gap. A lower pose or path may exist, and only a few sorts of first reaction were searched.", "known_errors": "Such calculations failed our test of whether they predict a measured selectivity. A kinetic rule, which we fixed beforehand, turned their energies into a call of growth on one surface, on the other, or with no selectivity. It was right for 22 of 50 published cases (44%), where always saying “no selectivity” is right for 25. Of the 25 selective cases it got 6 and had 3 backwards, and it called 9 of the other 25 selective. Where all the functionals agreed it was right for 19 of 38. On 24 further cases it got 11, as does that same guess. This tests the slabs, the energies and that rule together, and says nothing of any one energy's accuracy. The simpler comparisons of rates that are given here weren't tested themselves, and neither they nor the methods' agreement should be read as a forecast of whether or where a film grows. Each surface is one small, ideal patch, which is taken to stay as it is. A rate is that of the most reactive site that was found, however scarce, so a face with few such sites can seem as reactive as one with many. Steps, grain boundaries, dirt, later reactions, the precursor's decomposition in the gas and the growth of nuclei are left out, so a ratio of first steps' rates isn't a film's selectivity. This method's transition states missed our check against measurements: r²SCAN+rVV10 put 18 of 19, mostly of small molecules on silicon and metals, lower against the gas than experiments do, and was off by 0.38 eV on average (76% of their mean size, or 3.7 decades in a rate at 250 °C), and rev-vdW-DF2 by 0.30 eV (59%). A second check judged r²SCAN+rVV10's mean errors by pass marks that we fixed beforehand. Its measurements are mostly of small molecules, and its desorptions mostly of weakly bound ones, near 200 K. The 55 free-energy barriers to desorption from metals were 22% off, mostly too high, which passes, but is no better than guessing one value for all (rev-vdW-DF2 was 30% off, mostly too low, and misses). Without Au and Ag r²SCAN+rVV10's error is 32%, which would miss. The 31 on bare oxides and graphite were 18% off, which passes (rev-vdW-DF2 was 29% off, and misses). The 20 prefactors of desorption were 1.5 decades off, mostly too high, which only just passes, but is no better than guessing one value for all. The 16 free-energy barriers to a first reaction on metals were 26% off, mostly too low, which misses (rev-vdW-DF2 was 26% off, mostly too low, and misses). The 14 free-energy barriers to a layer's decomposition on metals were 51% off, mostly too high, which misses, and is no better than guessing one value for all (rev-vdW-DF2 was 50% off, and misses). The worst was four times too high, in a perfect layer that left its fragments no free site, and 3 more layers gave no value. The 10 chances that a precursor reacts at a collision were 4.2 decades off, too high in 8, which misses, and is no better than guessing one value for all (rev-vdW-DF2 was 4.0 decades off, too high in 8, and misses). About half of those references are our estimates from the dose that saturates a face, whereas the calculation is for its best site. The 12 chances that H₂ or CH₄ reacts at a collision with a metal were 1.6 decades off, too high in 12, which passes (rev-vdW-DF2 was 1.0 decades off, too high in 10, and passes). The 43 full layers' densities were 27% off, which misses. On metals the outcome was right for 42 of 43 molecules that react on heating, and 18 of 27 that leave whole, which misses. Another 5 of its slowest cases hadn't ended. No rate was checked for a precursor of Mo, Ru or Hf, on a native oxide, or for any precursor on a layer. Our H-terminated Si(100) is taken to keep all its H, but a dimer's loss of H₂ costs only 2.2 eV on average in r²SCAN+rVV10. So a hot face has some bare dimers, whose reactions are left out, and can outweigh those that are given. The SiO₂ slab isn't in its lowest form. The values here count from the slab as it was prepared, unless they say otherwise.", "definitions": "Energies are electronic ones, in eV, with no zero-point term. A binding energy, a top and a reaction energy count from the surface and the molecule apart, and are negative where they lie lower. A reaction's top is its highest saddle, or what stands in for one, and its products may lie higher still. Its barrier is that top above the whole molecule's bound state, as it's given. No barrier was searched between that state and the gas or a path's start, so the desorption barrier is taken as the binding's size. A reaction's values are those of the site where its path was followed, and its product may lie lower at another. A table of the fastest reaction's rates takes each method's own fastest at each temperature. A star marks what is bound to the surface, and ·H a molecule or ligand that has taken up a hydrogen.", "rates": {"about": "Rates are by transition-state theory, from each named method's energies on r²SCAN+rVV10's structures, with a value for each temperature. The spread is the range of the methods' logarithms. rev-vdW-DF2 and optB88-vdW are close kin, so their agreement shows little. Gases are ideal, with their translation, rigid rotation, symmetry number and spin. Calculated vibrations are r²SCAN+rVV10's harmonic ones, of the whole molecule and of the surface's light atoms that it engages. A small imaginary one counts as real, and any under 50 cm⁻¹ is raised to that. Estimated vibrations come from a rule of ours, which turns a gas's rigid motions into soft vibrations and is fitted to calculated ones, so their prefactors are only typical ones. On 919 calculated states, most of them outside that fit, it misses the free energy's thermal part by 12% on average (about 13-fold in a rate at 280 °C), and by far more with bulky ligands, so it's shifted to match a like calculated state where there is one. Every site is taken to cover 0.2 nm², to match the calculated one, to ignore its neighbours and to trap each molecule that strikes it while it's empty. Desorption follows from that by detailed balance. “At once” marks a constant over kT/h, about 10¹³ s⁻¹, where this theory fails and no spread is given. A reaction's rate is how fast an unreacted site is converted for good, if that were its only reaction. A product can fall back until its by-product leaves, or until a further step uses it up, which is assumed to take a second. Only the time that a site spends unreacted is counted, so a rate can exceed that step's. The rate includes the wait for a molecule, so it can't exceed the collisions, and methods that all reach that limit may still differ on the barrier. Tunnelling, other conformers and a weakly bound molecule's free gliding are left out, so the spread isn't the whole error. These are single steps on an ideal face, and not rates of growth.", "celsius": [150, 250, 350], "pressures_Pa": {"precursor": 10}}, "surfaces": {"H-terminated Si": {"is": "Si(100)-(2×1), with one H on each dimer atom", "note": "This is the flat monohydride, whereas a wafer that was last cleaned in HF is rougher and richer in H.", "slab's_band_edges_from_the_vacuum_eV": {"r²SCAN+rVV10": {"highest_filled": -5.24, "lowest_empty": -3.56}, "HSE06-D3(BJ)": {"highest_filled": -5.49, "lowest_empty": -3.37}}}, "SiO₂": {"is": "amorphous SiO₂ with 4.1 OH per nm²", "note": "This is one patch of 1.5 nm² of one glass, whose sites differ from each other and from other patches'. It has strained small rings, and hollows about 5 Å deep.", "slab's_band_edges_from_the_vacuum_eV": {"r²SCAN+rVV10": {"highest_filled": -8.15, "lowest_empty": -1.93}, "HSE06-D3(BJ)": {"highest_filled": -9.09, "lowest_empty": -1.75}}}}, "precursor_on_the_clean_surfaces": {"H-terminated Si": {"cell": "1.18 nm², 80 atoms before the gas, 2×2 k-points and 540 eV", "whole_molecule": {"held_by": "no bond or hydrogen bond, going by distances", "shortest_distances_Å": {"its Hf to the face's H": 3.2}, "binding_energy_eV": {"r²SCAN+rVV10": -0.55, "rev-vdW-DF2": -0.52, "optB88-vdW": -0.72, "HSE06-D3(BJ)": -0.69, "ωB97M-V": -0.67, "spread": "0.20 eV (36%)"}, "vibrations": "calculated", "desorption": {"log10_rate_constant_per_second": {"r²SCAN+rVV10": ["at once", "at once", "at once"], "rev-vdW-DF2": ["at once", "at once", "at once"], "optB88-vdW": [12.0, "at once", "at once"], "HSE06-D3(BJ)": [12.3, "at once", "at once"], "ωB97M-V": [12.6, "at once", "at once"]}}}, "fastest_reaction_by_r²SCAN+rVV10_at_250_C": {"equation": "Si–H* + HfCp(OMe)₃ → Si–OMe* + HfH(C₅H₅)(OMe)₂", "doubts": ["Some of these results are doubtful; see the notes after them."], "sort": "a swap of its OMe for the hydrogen of the face's Si–H", "lengths_at_its_top_Å": {"Si–H, parting": 1.54, "Si–O, forming": 2.24, "Hf–H, forming": 2.27}, "barrier_eV": {"r²SCAN+rVV10": 0.67, "rev-vdW-DF2": 0.65, "optB88-vdW": 0.66, "HSE06-D3(BJ)": 0.69, "ωB97M-V": 0.7, "spread": "0.05 eV (7%)"}, "reaction_energy_with_the_by_product_in_the_gas_eV": {"r²SCAN+rVV10": 0.68, "rev-vdW-DF2": 0.65, "optB88-vdW": 0.62, "HSE06-D3(BJ)": 0.63, "ωB97M-V": 0.59, "spread": "0.09 eV (13%)"}, "desorption_barrier_of_the_by_product_eV": {"r²SCAN+rVV10": 0.76, "rev-vdW-DF2": 0.67, "optB88-vdW": 0.87, "HSE06-D3(BJ)": 0.87, "ωB97M-V": 0.87, "spread": "0.20 eV (26%)"}, "vibrations": "calculated", "log10_prefactor_per_second_at_250_C": 11.4, "notes_on_the_results": {"doubts": ["One of its bonds parts where no saddle was located, so its saddle is that of another stage."]}}, "log10_rate_of_the_fastest_reaction_per_site_per_second": {"r²SCAN+rVV10": [-6.6, -6.1, -5.8], "rev-vdW-DF2": [-6.7, -6.2, -5.8], "optB88-vdW": [-4.5, -4.4, -4.3], "HSE06-D3(BJ)": [-5.1, -4.9, -4.8], "ωB97M-V": [-5.5, -5.3, -5.1], "spread": [2.2, 1.8, 1.5]}, "other_reactions": [{"equation": "Si–H* + HfCp(OMe)₃ → Si–Hf(C₅H₅)(OMe)₂* + MeOH", "r²SCAN+rVV10": {"reaction_energy_with_the_by_product_in_the_gas_eV": 0.6}}, {"equation": "HfCp(OMe)₃ → Hf(C₅H₅)(OMe)₂* + OMe*, opening one of the face's Si–Si bonds", "notes_on_the_results": {"doubts": ["At 250 °C its product mostly falls back.", "A path with a saddle 0.78 eV lower was passed over, for its poorer product or its other stages."]}}]}, "SiO₂": {"cell": "1.45 nm², 101 atoms before the gas, 1×1 k-points and 540 eV", "whole_molecule": {"held_by": "2 hydrogen bonds between its O and the face's H", "shortest_distances_Å": {"its O to the face's H": 1.59}, "its_most_stretched_bond": "Hf–O, by 3%", "bader_charge_of_the_bound_molecule_e": 0.09, "binding_energy_eV": {"r²SCAN+rVV10": -1.45, "rev-vdW-DF2": -1.36, "optB88-vdW": -1.67, "HSE06-D3(BJ)": -1.58, "ωB97M-V": -1.44, "spread": "0.31 eV (21%)"}, "vibrations": "calculated", "desorption": {"log10_prefactor_per_second_at_250_C": 22.1, "log10_rate_constant_per_second": {"r²SCAN+rVV10": [6.0, 9.1, 11.1], "rev-vdW-DF2": [7.1, 10.0, 11.9], "optB88-vdW": [3.4, 7.0, 9.4], "HSE06-D3(BJ)": [4.4, 7.8, 10.1], "ωB97M-V": [6.1, 9.2, 11.2], "spread": [3.7, 3.0, 2.5]}}}, "fastest_reaction_by_r²SCAN+rVV10_at_250_C": {"equation": "O–H* + HfCp(OMe)₃ → O–Hf(C₅H₅)(OMe)₂* + MeOH", "sort": "exchange of its OMe with the face's O–H", "lengths_at_its_top_Å": {"O–H, parting": 1.1, "H–O, forming": 1.33, "Hf–O, forming": 2.29}, "barrier_eV": {"r²SCAN+rVV10": 0.31, "rev-vdW-DF2": 0.36, "optB88-vdW": 0.4, "HSE06-D3(BJ)": 0.41, "ωB97M-V": 0.37, "spread": "0.10 eV (32%)"}, "reaction_energy_with_the_by_product_in_the_gas_eV": {"r²SCAN+rVV10": -1.13, "rev-vdW-DF2": -1.07, "optB88-vdW": -1.27, "HSE06-D3(BJ)": -1.31, "ωB97M-V": -1.18, "spread": "0.24 eV (21%)"}, "desorption_barrier_of_the_by_product_eV": {"r²SCAN+rVV10": 0.64, "rev-vdW-DF2": 0.51, "optB88-vdW": 0.62, "HSE06-D3(BJ)": 0.51, "ωB97M-V": 0.64, "spread": "0.13 eV (20%)"}, "vibrations": "calculated", "log10_prefactor_per_second_at_250_C": 12.6}, "log10_rate_of_the_fastest_reaction_per_site_per_second": {"r²SCAN+rVV10": [4.1, 4.1, 3.5], "rev-vdW-DF2": [4.1, 3.8, 2.5], "optB88-vdW": [4.1, 4.1, 4.0], "HSE06-D3(BJ)": [4.1, 4.1, 3.7], "ωB97M-V": [4.1, 4.0, 3.1], "spread": [0.0, 0.3, 1.5]}, "other_reactions": [{"equation": "O–H* + HfCp(OMe)₃ → O–Hf(OMe)₃* + CpH", "r²SCAN+rVV10": {"reaction_energy_with_the_by_product_in_the_gas_eV": -0.88}}]}}, "comparison": {"about": "These are calculated steps on ideal slabs, and no forecast of whether or where a film grows, even where the methods agree. A rule that we built on such steps called 22 of 50 published cases of selective deposition rightly (44%), where always saying “no selectivity” gets 25. What follows comes from the same states as the rates above. The precursor's uptake is how often an empty site gains it for at least a second. Where the bound molecule stays that long, every collision is assumed to count, less any that a calculated saddle before that state turns back. Otherwise it's the collisions times the chance of its likeliest reaction that leaves its central atom there. It has a range where a product can fall back or carry that atom off, or where the whole molecule, if it ignored its neighbours, would fill most sites but leaves within a second, as the further step that uses that state up takes a second or no time. Where r²SCAN+rVV10 has a by-product leave within that second, its calculated exit is the further step, and gives no range.", "log10_of_the_precursor's_uptake_on_H-terminated Si_over_that_on_SiO₂": {"r²SCAN+rVV10": ["-16.3 to -10.7", "-14.7 to -10.2", "-13.0 to -9.3"], "rev-vdW-DF2": ["-16.6 to -10.8", "-14.6 to -10.0", "-12.2 to -8.3"], "optB88-vdW": ["-15.2 to -8.5", "-13.8 to -8.4", "-12.8 to -8.3"], "HSE06-D3(BJ)": ["-13.5 to -9.2", "-12.5 to -9.0", "-11.3 to -8.4"], "ωB97M-V": ["-16.4 to -9.7", "-14.7 to -9.3", "-12.7 to -8.1"], "spread": [3.1, 2.2, 1.7]}, "at_250_C": "By r²SCAN+rVV10, on H-terminated Si the precursor is taken up by reacting (Si–H* + HfCp(OMe)₃ → Si–Hf(C₅H₅)(OMe)₂* + MeOH), at under 10^-10 s⁻¹, or at about 10^-6 s⁻¹ if the product of another path (Si–H* + HfCp(OMe)₃ → Si–OMe* + HfH(C₅H₅)(OMe)₂), which can fall back or desorb, is used up at once. On SiO₂ the precursor is taken up by reacting (O–H* + HfCp(OMe)₃ → O–Hf(C₅H₅)(OMe)₂* + MeOH), at about 10^4 s⁻¹. Its calculated uptake is at least tenfold faster on SiO₂ by all 5 methods."}, "run_times": {"about": "Measured hours of all the calculations that this pair draws on, most of which other records share. A card is a GPU.", "programs": ["dft", "dft", "PET-MAD-S 1.6.0", "dft-python", "simple-dftd3 1.7"], "r²SCAN+rVV10": {"core_hours": 305.33, "card_hours": 0.21}, "rev-vdW-DF2": {"core_hours": 19.64}, "optB88-vdW": {"core_hours": 16.87}, "HSE06-D3(BJ)": {"core_hours": 43.24, "card_hours": 0.07}, "ωB97M-V": {"core_hours": 169.92, "card_hours": 0.16}, "searches, and other runs": {"core_hours": 220.62, "card_hours": 0.17}}}